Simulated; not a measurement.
{"what": "Modifying a surface, as before an etch: NH₂ replaced by Br, on a rearranged form of amorphous Si₃N₄ with NH₂ and NH", "coverage": "3 exchanges in the cell, which is 2.6 per nm²", "series": "The coverage changes, through 1, 2 and 3 in the cell.", "method": "Plane-wave PAW DFT in our DFT code, with a smooth cutoff centred on 570 eV, a Γ-centred 2×2 mesh, a dipole correction, and Gaussian smearing of 0.02 eV, extrapolated to zero. Slabs and gases were relaxed in r²SCAN+rVV10. RPBE, rev-vdW-DF2 and HSE06 are single points on the r²SCAN+rVV10 structures and lattice, and of those only rev-vdW-DF2 has dispersion. The cell keeps the untreated lattice, so a modified layer can be strained. Energies have no zero-point, thermal or spin–orbit terms, and none is a barrier. Each slab's energy had a search for lower electronic states, spin-polarised ones included (a lighter one in HSE06). Each gas is the lowest of a few shapes, in each functional's own lowest spin, which needn't be the measured ground state.", "starting_surface": "H₂₈N₄₆Si₃₁, over 116.4 Å². The slab was cut from a glass that learned NEP potentials quenched from the melt, and that r²SCAN+rVV10 relaxed to zero stress. Its lower part is held, and the cut bonds there are capped with H. The learned PET-MAD-S 1.6 annealed both the glass and the slab's top, and r²SCAN+rVV10 then chose among several forms. This is one patch of 1.2 nm² of one glass, whose sites differ from each other and from other patches'. Its top has tetrahedra that share an edge, which may be unusually reactive. All that, and any count in its name, describes the surface as it was first made. A further search with nothing added, on learned potentials and then in DFT, found a rearranged form, which is the start here. Its energy against the first, in eV a cell, is -2.94 in r²SCAN+rVV10, -3.68 in RPBE and -2.88 in rev-vdW-DF2. Back bonds broken: 8 Si–N. New ones: 6 Si–N. It has 4 more NH and 2 fewer NH₂. Pairs of tetrahedra that share an edge, which may be unusually reactive: 7, against 5 at first. Atoms other than H, N, O, S and halogens that lie over 1.2 Å from the first places that they best match: 5 Si (up to 2.5 Å; 2 lifted, by up to 2.4). Its top, from which heights count, lies 0.6 Å above the first form's. A real surface needn't have this form.", "search": "Basin hopping with short anneals, on the learned potentials PET-MAD-XS and PET-MAD-S (1.6), which have no spin, tried 4,971 structures, with the added atoms on the surface, in its bonds and beneath it. The lowest from a search that began on the surface as it was first made was a start and a candidate too. The lowest structures with other added elements were also tried here, first on a learned potential. The surface's own atoms could move, but none was added or lost beyond the exchange, which fixes only the net composition. A structure didn't count if a molecule had come off (but for a hydride that hydrogen bonds hold), if two like added atoms had bonded, if one lay among the held atoms, or if it stood over 6 Å above the starting top. DFT calculated 14 of them and relaxed 5, with PET-MAD-S choosing the optimiser's steps. The lowest in this cell needn't be the real surface's form, nor one that it can reach.", "known_errors": "This surface's values haven't been checked against measurements. On elemental metals, r²SCAN+rVV10 overbound 14 measured adatoms by a mean 12% of their bonds (0.41 eV), and RPBE erred by 5%. Against nine measured enthalpies of reactions among main-group gases, the bare electronic energies were off by a mean 2% (0.16 eV) in r²SCAN+rVV10, 8% in RPBE, 5% in rev-vdW-DF2 and 2% in HSE06. Against four of tungsten's fluorides, which also lack spin–orbit coupling, r²SCAN+rVV10 overbound by a mean 7% (0.9 eV). Removal energies haven't been checked against measurements, and aren't etch rates. They can jump by several eV between coverages, with how well the hole heals. Of about 1,600 whose remaining atoms another calculation also reached, a fifth were over 10% lower with the rest in its lowest known form. RPBE's removal energies can be far below the others'. In one test each on Si, TiN and HfO₂, relaxing the slabs in RPBE at its own volume raised them by 1, 5 and 19% (up to 0.65 eV), which closed under a fifth of that difference. A second search, twice as hard and from another seed, ended over 0.05 eV a cell above or below the first in 3 of 78 plain overlayers, and in 33 of 76 rebuilt layers. Those 33 differed by a median 3% of the mean reaction energy (0.04 eV), and four by over 10%. On the same structures and one k-point, VASP differed from our DFT code by a mean 0.7% in both 173 reaction energies (0.01 eV) and 100 removal energies (0.03 eV).", "lowest_structure_in_r²SCAN+rVV10": "The added atoms lie on the surface, and break none of its back bonds.", "reaction_energies_eV (negative is downhill)": [{"reaction": "NH₂(surface) + HBr(g) → Br(surface) + NH₃(g)", "mean_from_the_starting_surface": {"r²SCAN+rVV10": -0.36, "RPBE": -0.36, "rev-vdW-DF2": -0.34, "HSE06": -0.33}, "methods_on_its_sign": "they agree", "mean_from_2_to_3_in_the_cell": {"r²SCAN+rVV10": -0.18, "RPBE": -0.15, "rev-vdW-DF2": -0.17, "HSE06": -0.13}}, {"reaction": "NH₂(surface) + 1/2 Br₂(g) → Br(surface) + 1/2 N₂(g) + H₂(g)", "mean_from_the_starting_surface": {"r²SCAN+rVV10": 0.11, "RPBE": -0.03, "rev-vdW-DF2": 0.06, "HSE06": 0.24}, "methods_on_its_sign": "too near zero to tell"}], "the_modified_layer": {"about": "All in r²SCAN+rVV10, as means over each group. For the surface's own atoms, two numbers are the values before and after the modification. Bonds are judged by distance. A back bond joins two of the starting surface's atoms, other than H and terminal groups, and counts as broken once it's 25% longer or another atom has gone into it. ICOHP (more negative for a stronger covalent bond, and not a bond energy) and the bond order ICOBI come from our DFT code's own, still provisional projection, and compare only between bonds of the same elements. Bader's charges are left out where their basins are in doubt. Löwdin's depend on the projection, and show only trends.", "added_atoms": [{"atoms": "3 Br, bonded to 1 Si", "height_over_those_Å": 1.64, "Bader_charge_e": -0.74, "Löwdin_charge_e": -0.22, "Br–Si": {"length_Å": 2.233, "ICOHP_eV": -6.63, "ICOBI": 0.86}}], "lowest_and_highest_added_atom_over_the_starting_top_Å": [-1.77, -0.34], "mean_distance_to_the_nearest_like_added_atom_Å": {"Br": 3.8}, "the_surface's_atoms": [{"atoms": "3 Si, bonded to 1 Br of the added atoms", "rise_Å": 0.0, "Bader_charge_e": [3.21, 3.11], "change_of_Löwdin_charge_e": -0.15, "back_bonds_an_atom": {"before": 3.0, "kept": 3.0}, "kept_back_bonds": {"to": "N", "length_Å": [1.732, 1.717], "ICOHP_eV": [-7.99, -8.02], "ICOBI": [0.788, 0.816]}}], "broken_back_bonds_in_the_cell": 0}, "levels_eV": {"about": "The edges are the highest filled and lowest empty levels on the mesh, from the vacuum over the top face. The whole slab's are often states of its untreated back, so the upper half's take only levels with a third or more of their weight above about the starting slab's middle, and can jump by 1 eV or more as a level crosses that share. They are a thin slab's, which may be surface states, and aren't the bulk's ionisation energy or electron affinity.", "edges": {"r²SCAN+rVV10": {"before": {"whole_slab": [-4.54, -0.8], "upper_half": [-4.82, -0.8]}, "after": {"whole_slab": [-5.57, -1.56], "upper_half": [-5.57, -1.56]}}, "HSE06": {"before": {"whole_slab": [-5.15, -0.81], "upper_half": [-5.43, -0.81]}, "after": {"whole_slab": [-6.18, -1.39], "upper_half": [-6.18, -1.39]}}}, "rise_of_the_vacuum_level_over_the_held_atoms'_potential": {"r²SCAN+rVV10": 1.06, "RPBE": 1.03, "rev-vdW-DF2": 1.01, "HSE06": 1.07}}, "other_structures": {"others_that_r²SCAN+rVV10_relaxed_to_within_0.01_to_0.2_eV_a_cell": 2, "some_with_other_sites_or_bonds (which needn't be the next lowest)": [{"r²SCAN+rVV10_energy_above_this_one_eV_a_cell": 0.45, "added_atoms": "3 Br bonded to 1 Si. Broken bonds of the surface's own: 1. New ones: 1."}]}, "structure": {"about": "Relaxed in r²SCAN+rVV10, in Cartesian Å, and without its 58 deepest atoms.", "cell": [[10.728, 0.0, 0.0], [0.593, 10.854, 0.0], [0.0, 0.0, 29.0]], "added": ["Br 9.14 10.31 11.78", "Br 0.82 1.78 11.49", "Br 8.26 3.31 10.35"], "others": ["H 6.06 9.96 11.31", "H 4.66 2.40 11.16", "H 2.00 5.03 10.99", "N 3.91 1.85 10.74", "H 2.90 10.50 10.54", "N 6.29 10.38 10.41", "Si 2.47 2.69 10.28", "N 2.26 4.40 10.25", "H 5.69 8.22 9.99", "Si 7.97 10.18 9.90", "Si 4.35 0.47 9.77", "N 3.42 10.49 9.67", "H 8.74 5.66 9.47", "N 5.97 7.85 9.10", "H 10.19 4.27 9.07", "N 8.70 8.88 8.96", "N 7.46 0.63 8.86", "N 8.58 6.13 8.59", "Si 1.72 4.39 8.59", "Si 7.63 7.56 8.57", "N 2.22 2.66 8.56", "Si 8.33 2.02 8.52", "Si 2.53 9.82 8.35", "N 10.78 4.66 8.34", "N 0.81 10.09 8.29", "N 4.71 1.04 8.18", "N 3.07 8.13 8.16", "Si 10.23 9.01 7.91", "N 9.86 1.77 7.90", "H 5.49 3.70 7.89", "Si 4.78 7.79 7.80", "H 10.48 2.56 7.78", "N 11.01 7.45 7.69", "N 4.51 3.70 7.64", "Si 3.61 2.28 7.58", "Si 6.32 0.92 7.58", "Si 10.01 6.01 7.56", "N 2.37 5.50 7.41"]}, "run_times": ["r²SCAN+rVV10 relaxation of the starting surface in our DFT code, with other functionals' single points, 2 runs (105 atoms): 274 to 1,083 s each on 16 vCPUs (AMD EPYC).", "r²SCAN+rVV10 relaxations of a gas in our DFT code, with other functionals' single points, 5 runs (2 to 4 atoms): 29 to 321 s each on 8 vCPUs (AMD EPYC).", "relaxations with the treatment undone, on the learned potential PET-MAD-S (1.6): 630 s on 16 vCPUs (AMD EPYC 9755).", "HSE06 single points in our DFT code, from r²SCAN+rVV10's states, 2 runs (99 to 105 atoms): 25 to 34 s each on one H100.", "basin hopping on the learned potentials PET-MAD-XS and PET-MAD-S (1.6), 2 runs (99 atoms): 1,075 to 2,165 s each on 16 vCPUs (AMD EPYC).", "r²SCAN+rVV10 relaxations of a coverage's candidates in our DFT code, with other functionals' single points (99 atoms): 1,576 s on 16 vCPUs (AMD EPYC 9755).", "relaxations with a learned potential, and not DFT, 2 runs (99 atoms): 1 s each on one shared H100.", "a look for atoms to remove, on the learned potential PET-MAD-S (1.6): 1 s on 16 vCPUs (AMD EPYC 9755)."]}